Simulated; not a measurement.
{"formula": "Cu2Al2Te3S", "space_group": "C2", "property": "self-trapping of a carrier as a small polaron", "of": {"carrier": "electron"}, "method": {"name": "r²SCAN+rVV10 supercell at one k-point, searched from several distortions in PBEsol, with the carrier's self-interaction avoided by taking its energy from an orbital of the distorted, neutral cell and its forces from a run with a twentieth of it", "program": "VASP 6.6.1, with our DFT code for the permittivities", "known_error": "In 34 cases in oxides and halides, of which only three were free holes, it agreed with measurement on whether a carrier traps itself."}, "notes": ["A starting distortion around a single atom was calculated for Al and Cu, and for no other element.", "Only a few of the crystal's bonds and sites were distorted, so a trap elsewhere isn't ruled out.", "The values leave out spin–orbit coupling.", "The remaining notes are on the crystal's structure and ground state.", "r²SCAN+rVV10 puts Cu's and Ag's filled d levels too high, so such a compound's gap is typically 0.6 to 1.1 eV too narrow, and can close."], "values": {"trapping_energy_eV": 0.0}, "structure": {"cell": {"a": 12.879, "b": 5.823, "c": 5.836, "beta": 116.21}, "sites": [["Cu", "4c", 0.1137, 0, 0.8369], ["Al", "4c", 0.1178, 0.4522, 0.387], ["Te", "2a", 0, 0.7277, 0], ["Te", "4c", 0.2496, 0.7212, 0.7611], ["S", "2b", 0, 0.229, 0.5]], "relaxed_in": "r²SCAN+rVV10", "starting_structure": "a calculated one from the Open Quantum Materials Database"}, "ground_state": {"method": "r²SCAN+rVV10", "program": "our DFT code", "energy_above_hull_meV_per_atom": 33, "magnetic_order": "none"}, "notes_on_the_results": {"notes": ["The supercell has 48 atoms, and its images lie 10.9 Å apart. In that cell, at one mean-value k-point, away from Γ, VASP relaxed three starting distortions with PBEsol, in which none bound the electron, and then the likeliest of them with r²SCAN+rVV10. In r²SCAN+rVV10, at that k-point, the undistorted cell's lowest empty orbital is 32% on Cu, 32% on Te, 22% on Al and 14% on S, counting only what lies within spheres about the atoms, which would miss much of it if it is s-like.", "No self-trapped electron was found. From the likeliest starting structure it spread too far to count as localised in both functionals, even when the forces that it exerts on the atoms were artificially increased. So the trapping energy is given as 0. A large polaron, wider than the cell, isn't ruled out."]}, "run_times": {"this_property": ["Our DFT code, r²SCAN single point, 2 runs (8 atoms): 8 s (48 k-points) and 55 s (200 k-points) on 4 vCPUs.", "Our DFT code, r²SCAN single point with band energies, 2 runs (8 atoms, 48 k-points): 7 s (bands at 20 k-points) and 31 s (bands at 106 k-points) on 4 vCPUs.", "Our DFT code, r²SCAN DFPT Γ-point phonons, permittivity and Born charges with their ground state (8 atoms, 128 k-points, further k-points of its own for the field's response): 1.9 min on 16 vCPUs (AMD EPYC).", "pydefect, finite-size charge corrections: 2 s on 4 vCPUs (AMD EPYC)."]}}